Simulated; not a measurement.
{"formula": "Sr3IrSb3", "space_group": "C2/m", "property": "electric field gradients and quadrupole couplings", "method": {"name": "r²SCAN+rVV10", "program": "dft", "known_error": "These runs use's own PAW data, which differ from the ground state's."}, "notes": ["The gradients are for atoms at rest. Vzz is the tensor's principal value of largest size. A coupling is the size of eQVzz/h, for the isotope's tabulated quadrupole moment Q (Stone, IAEA, INDC(NDS)-0833, 2021). A site's number counts its element's sites in the structure's order.", "Spin–orbit coupling is left out, which can move the gradients at and beside Ir and Sb. In our tests it moved some heavy elements' by next to nothing, and Bi's in Bi₂Se₃ by over half."], "structure": {"cell": {"a": 12.02, "b": 4.514, "c": 16.343, "beta": 107.89}, "sites": [["Sr", "4i", 0.027, 0, 0.2395], ["Sr", "4i", 0.1807, 0, 0.0829], ["Sr", "4i", 0.3889, 0, 0.3934], ["Ir", "4i", 0.3234, 0, 0.6054], ["Sb", "4i", 0.1365, 0, 0.4598], ["Sb", "4i", 0.2497, 0, 0.7437], ["Sb", "4i", 0.4472, 0, 0.0675]], "relaxed_in": "r²SCAN+rVV10", "starting_structure": "a calculated one from the Alexandria database"}, "values": {"sites": {"Sr1": {"Vzz_1e21_V_per_m2": -2.38, "asymmetry": 0.48, "isotope": "87Sr", "quadrupole_coupling_size_MHz": 17.6, "highest_NQR_line_MHz": 2.87}, "Sr2": {"Vzz_1e21_V_per_m2": 1.84, "asymmetry": 0.6, "isotope": "87Sr", "quadrupole_coupling_size_MHz": 13.6, "highest_NQR_line_MHz": 2.2}, "Sr3": {"Vzz_1e21_V_per_m2": 4.31, "asymmetry": 0.38, "isotope": "87Sr", "quadrupole_coupling_size_MHz": 31.8, "highest_NQR_line_MHz": 5.23}, "Ir": {"Vzz_1e21_V_per_m2": 12.1, "asymmetry": 0.47, "Vzz_axis": "towards a neighbouring Sb", "isotope": "191Ir", "quadrupole_coupling_size_MHz": 239, "highest_NQR_line_MHz": 124}, "Sb1": {"Vzz_1e21_V_per_m2": 18.0, "asymmetry": 0.23, "isotope": "121Sb", "quadrupole_coupling_size_MHz": 236, "highest_NQR_line_MHz": 70.0}, "Sb2": {"Vzz_1e21_V_per_m2": 8.82, "asymmetry": 0.28, "isotope": "121Sb", "quadrupole_coupling_size_MHz": 116, "highest_NQR_line_MHz": 34.2}, "Sb3": {"Vzz_1e21_V_per_m2": 43.6, "asymmetry": 0.0, "isotope": "121Sb", "quadrupole_coupling_size_MHz": 573, "highest_NQR_line_MHz": 172}}}, "ground_state": {"method": "r²SCAN+rVV10", "program": "dft", "energy_above_hull_meV_per_atom": 106, "magnetic_order": "none"}, "notes_on_the_results": {"notes": ["By Löwdin's projections in the DFT code, Ir's d orbitals hold 8.22 electrons, and dxy + dx²−y² − (dxz + dyz)/2 − dz² is −0.07, with z along the axis of Vzz. These counts move charge from anions to cations, so they compare only between sites with like neighbours, and to about 0.03 electron. A positive imbalance makes Vzz more positive, but uneven p orbitals, which aren't counted, often outweigh it.", "The gradient at Ir is less sure than the known error says.", "At Sr1, Sr2, Sr3, Sb1, Sb2 and Sb3, a coarser mesh of k-points may change the gradient by up to a quarter, or by 0.04 × 10²¹ V/m² where it is small."]}, "run_times": {"this_property": ["r²SCAN+rVV10 single point with electric field gradients (14 atoms, 480 k-points): 92 s on 16 vCPUs (Intel Xeon).", "r²SCAN+rVV10 single point with electric field gradients on a coarser k-mesh as a check (14 atoms, 225 k-points): 3.0 min on 4 vCPUs (Intel Xeon).", "r²SCAN+rVV10 single point (14 atoms, 225 k-points): 34 s on 16 vCPUs (Intel Xeon).", "Together these used 46 vCPU-minutes."]}}